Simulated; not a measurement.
{"formula": "LaMn2B6", "space_group": "Immm", "property": "electric field gradients and quadrupole couplings", "method": {"name": "r²SCAN", "program": "dft", "known_error": "In our tests on 74 crystals, none a known magnet or with a U, 83 quadrupole couplings lay typically 10% from the measured ones, but small ones can be far off, and in four salts with nearly degenerate d orbitals Fe's Mössbauer splittings were mostly 1.6 to 3 times too large."}, "notes": ["The gradients are for atoms at rest. Vzz is the tensor's principal value of largest size. A coupling is the size of eQVzz/h, for the isotope's tabulated quadrupole moment Q (Stone, IAEA, INDC(NDS)-0833, 2021). A site's number counts its element's sites in the structure's order.", "The gradients are those of the magnetic state, whose order, uneven filling of the orbitals or slight distortion can give a site a gradient or an asymmetry that the structure's symmetry forbids. Where it makes a site's atoms differ, the largest is given. An NQR line leaves out the hyperfine field of that order, which would split it.", "The remaining notes are on the crystal's structure and ground state.", "r²SCAN can give a metal moments that are too large, or that the real one lacks, and can choose the wrong order."], "caution": "Some of these results are doubtful; see the notes after them.", "values": {"sites": {"La": {"Vzz_1e21_V_per_m2": 18.7, "asymmetry": 0.39, "isotope": "139La", "quadrupole_coupling_size_MHz": 92.9, "highest_NQR_line_MHz": 19.6}, "Mn": {"Vzz_1e21_V_per_m2": -2.25, "asymmetry": 0.71, "isotope": "55Mn", "quadrupole_coupling_size_MHz": 17.9, "highest_NQR_line_MHz": 4.98}, "B1": {"Vzz_1e21_V_per_m2": 0.52, "asymmetry": 0.45, "Vzz_axis": "along a", "isotope": "11B", "quadrupole_coupling_size_MHz": 0.515, "highest_NQR_line_MHz": 0.266}, "B2": {"Vzz_1e21_V_per_m2": 0.64, "asymmetry": 0.44, "Vzz_axis": "at 74° to its shortest bond (to B)", "isotope": "11B", "quadrupole_coupling_size_MHz": 0.629, "highest_NQR_line_MHz": 0.325}}}, "structure": {"cell": {"a": 3.137, "b": 6.652, "c": 8.338}, "sites": [["La", "2a", 0, 0, 0], ["Mn", "4j", 0.5, 0, 0.3436], ["B", "4h", 0, 0.1363, 0.5], ["B", "8l", 0, 0.2308, 0.3018]], "relaxed_in": "r²SCAN", "starting_structure": "a calculated one, made by putting other elements into a structure from the Materials Project or the Crystallography Open Database and relaxing it with the learned potential PET-OMat"}, "ground_state": {"method": "r²SCAN", "program": "dft", "energy_above_hull_meV_per_atom": 30, "magnetic_order": "antiferromagnetic"}, "notes_on_the_results": {"notes": ["By Löwdin's projections, B1's p orbital along the axis of Vzz holds 0.88 electrons, and the two across it 0.87 each on average; B2's p orbital along the axis of Vzz holds 0.83 electrons, and the two across it 0.88 each on average. These counts move charge from anions to cations, so they compare only between sites with like neighbours, and to about 0.03 electron. In our tests an imbalance of under 0.2 electron followed the gradient poorly.", "At La and Mn, a coarser mesh of k-points may change the gradient by up to a quarter, or by 0.04 × 10²¹ V/m² where it is small."]}, "run_times": {"this_property": ["r²SCAN single point with electric field gradients, 2 runs (18 atoms, spin-polarised): 21 s (520 k-points) and 43 s (1,050 k-points) on 16 vCPUs (AMD EPYC).", "r²SCAN single point (18 atoms, 520 k-points, spin-polarised): 21 s on 16 vCPUs (AMD EPYC).", "Together these used 23 vCPU-minutes."]}}